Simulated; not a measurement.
{"title": "Ligand's decomposition on a metal, on bare W(110): first NH₂ is adsorbed alone; and in this step it breaks at its N–H bond", "sort": "ligand's decomposition on a metal", "process": "Steps of this sort occur in chemical vapour and atomic layer deposition. These molecules and this surface are one of many combinations that were calculated for comparison, and need not be a working process.", "equation": "NH₂* → NH* + H*", "notation": "A star marks what is bound to the surface.", "surface": "bare W(110), carrying the product of NH₃ → NH₂* + H", "molecules": ["NH₃, ammonia"], "series": [{"series": "on several surfaces: first NH₂ is adsorbed alone; and in this step it breaks at its N–H bond", "what_changes": "the surface", "here": "bare W(110)"}], "method": {"slab": "The slab was cut from the bulk crystal, with 4 atomic layers. The lowest 2 are held at the bulk's places. The cell has r²SCAN+rVV10's own lattice constants. For this record DFT relaxed all but the 32 held atoms of the slab's 67 (W₆₄NH₂), in a periodic cell of 10.95 by 10.95 Å at 109° (1.13 nm²) that is 22.5 Å high.", "dft": "Plane-wave PAW DFT in our DFT code, with a cutoff of 510 eV (around which the plane waves fade out), a 3×3 mesh of k-points centred on Γ, Gaussian smearing of 0.2 eV and a dipole correction. Structures were converged on r²SCAN+rVV10's own forces, to 0.03 eV/Å unless a doubt says otherwise, by our optimiser, in which a learned potential only chooses the next point. Each energy is then a single point with a search for lower electronic states, magnetic ones included. The values in rev-vdW-DF2 and RPBE are such single points on r²SCAN+rVV10's structures, and not those methods' own minima or saddles. RPBE has no dispersion term, so can put a state that dispersion binds, as it does a large adsorbed molecule, far too high.", "search": "Paths were searched with the potential PET-MAD (PET-MAD-S 1.6, learned from r²SCAN without spin), with D3(BJ) added. From 6 choices of reacting atoms it relaxed 198 poses with the bonds half made, tried to climb from 10 of them to saddles, and drove the bonds from 20 other starts, and found 30 paths, repeats included. The choices were of these sorts: with the ligand's H brought to a W atom bonded to one N and ten W; with the ligand's H brought to a W atom bonded to ten W. A second learned potential made 130 further searches for saddles. 5 of the lowest paths were then tried in DFT. The record gives one that runs downhill from the gas if there is one, and otherwise the lowest, preferring those without side reactions. Each saddle has a negative curvature in DFT, and was followed down on both sides. A lower path, or another reaction altogether, may exist.", "zero_point_terms": "They are harmonic, from the vibrations of 6 atoms at and around the reacting bonds, with all the others held. Each is for r²SCAN+rVV10's own states, and needn't suit a method whose value is between others.", "warnings": "The optimiser's points go through the program's interface for dynamics, which can warn of a trajectory's energy whenever the search jumps to an unrelated structure. A real change of electronic state at a given structure shows against its single point, and is then listed as a doubt."}, "known_errors": ["This sort of step hasn't been checked against measurements. Where 17 of our saddles' energies from the gas were set against experiments, mostly for small molecules on silicon and metals, r²SCAN+rVV10 was off by 0.38 eV on average (70% of their mean size), and too low in 16. On the same structures the error was 0.30 eV (55%) in rev-vdW-DF2, 0.28 eV (51%) in RPBE.", "In 97 random steps of this kind, searched with one potential, a second search with twice the tries found a path more than 0.1 eV lower, or one with no barrier, in 16, where barriers averaged 0.9 eV. Three slower ones hadn't ended, and neither search can find a mechanism that wasn't among its routes.", "On our structures, mostly of non-metals, VASP's single points repeated 133 of r²SCAN+rVV10's barriers to 0.008 eV on average (1% of their mean size), and 159 reaction energies to 0.012 eV (1%). A finer k-mesh moved such values by under 0.01 eV on average (under 1%), and by 0.17 eV at most.", "Energies are electronic ones, extrapolated to no smearing, with no zero-point, thermal or entropy terms and no spin–orbit coupling. They hold for this slab and coverage, and the slab's size wasn't varied for this case."], "reacting_bonds": {"site_and_mechanism": "with the ligand's H brought to a W atom bonded to ten W", "bonds_to_break": ["N65–H66"], "pairs_that_the_search_drew_together": ["H66–W49"], "bonds_free_to_break_or_stay": ["N65–W52", "N65–W64"]}, "outcome": "One saddle was found on the path.", "values": [{"quantity": "barrier", "definition": "The energy of the saddle less that of the surface before the step.", "eV": {"r²SCAN+rVV10": 0.52, "rev-vdW-DF2": 0.59, "RPBE": 0.67}, "agreement": "The slab's 2 methods with dispersion span 0.07 eV, or 13% of r²SCAN+rVV10's value.", "zero_point_term_to_add_eV": {"r²SCAN+rVV10": -0.2}}, {"quantity": "reverse barrier", "definition": "The energy of the saddle less that of the path's end.", "eV": {"r²SCAN+rVV10": 1.6, "rev-vdW-DF2": 1.5, "RPBE": 1.47}, "agreement": "The slab's 2 methods with dispersion span 0.10 eV, or 6% of r²SCAN+rVV10's value.", "zero_point_term_to_add_eV": {"r²SCAN+rVV10": -0.05}}, {"quantity": "reaction energy", "definition": "The energy of the path's end less that of the surface before the step. It's negative where the step releases energy. The product is the minimum in which this path ends, and may not be the lowest.", "eV": {"r²SCAN+rVV10": -1.08, "rev-vdW-DF2": -0.91, "RPBE": -0.8}, "agreement": "The slab's 2 methods with dispersion agree on the sign, and span 0.17 eV, or 16% of r²SCAN+rVV10's value. RPBE, without dispersion, has the same sign as r²SCAN+rVV10.", "zero_point_term_to_add_eV": {"r²SCAN+rVV10": -0.15}}, {"quantity": "reaction energy to the lowest product found", "definition": "The same equation's energy, to the lowest product of a separate search over sites and conformers, which a learned potential proposed and DFT relaxed. No path to that product was calculated. This case's series take this value. Its route or site, before it relaxed: with the ligand's H brought to a W atom bonded to one N and ten W. In it N65 is bonded to H67, W52, W63 and W64; H66 is bonded to W61, W64 and W49.", "eV": {"r²SCAN+rVV10": -1.14, "rev-vdW-DF2": -0.95, "RPBE": -0.85}, "agreement": "The slab's 2 methods with dispersion agree on the sign, and span 0.19 eV, or 17% of r²SCAN+rVV10's value. RPBE, without dispersion, has the same sign as r²SCAN+rVV10."}], "rate_constants": {"about": "log₁₀ of rates in s⁻¹ over one saddle at one site, by harmonic transition-state theory. Each takes its method's energies, and r²SCAN+rVV10's quantum vibrations of the atoms that the zero-point terms cover, with those under 50 cm⁻¹ raised to that. The spread is that of the methods with dispersion. It isn't the whole error, since tunnelling, other paths, anharmonic motion and the other atoms' entropy are left out. None is given where a barrier is too low for the theory, or from a molecule that the method binds by under 3kT. They haven't been checked against measurements, and aren't rates of growth or etching.", "tables": [{"of": "From the surface before the step over the saddle.", "rates": [{"celsius": 100, "log10_per_second": {"r²SCAN+rVV10": 8.5, "rev-vdW-DF2": 7.6, "RPBE": 6.5}, "spread_in_decades": 0.9}, {"celsius": 200, "log10_per_second": {"r²SCAN+rVV10": 9.5, "rev-vdW-DF2": 8.8, "RPBE": 7.9}, "spread_in_decades": 0.7}, {"celsius": 300, "log10_per_second": {"r²SCAN+rVV10": 10.1, "rev-vdW-DF2": 9.6, "RPBE": 8.9}, "spread_in_decades": 0.5}, {"celsius": 400, "log10_per_second": {"r²SCAN+rVV10": 10.6, "rev-vdW-DF2": 10.1, "RPBE": 9.5}, "spread_in_decades": 0.5}]}, {"of": "Backwards from the path's end over the saddle.", "rates": [{"celsius": 100, "log10_per_second": {"r²SCAN+rVV10": -7.8, "rev-vdW-DF2": -6.4, "RPBE": -6.1}, "spread_in_decades": 1.4}, {"celsius": 200, "log10_per_second": {"r²SCAN+rVV10": -3.3, "rev-vdW-DF2": -2.2, "RPBE": -1.9}, "spread_in_decades": 1.1}, {"celsius": 300, "log10_per_second": {"r²SCAN+rVV10": -0.3, "rev-vdW-DF2": 0.6, "RPBE": 0.8}, "spread_in_decades": 0.9}, {"celsius": 400, "log10_per_second": {"r²SCAN+rVV10": 1.8, "rev-vdW-DF2": 2.5, "RPBE": 2.7}, "spread_in_decades": 0.7}]}]}, "states": {"about": "All of these are r²SCAN+rVV10's, unless a key names another method. An atom's number is its place in the cell, and a bonded neighbour is any atom within about 1.3 times the sum of the covalent radii, which at a saddle can be a mere contact. Energies count from the surface before the step, with any arriving gas far away. An imaginary wavenumber is from DFT's curvature along a direction that the optimiser's model gave, so its size is a lower limit. Stiff vibrations are the harmonic ones above 1300 cm⁻¹, of the atoms around the reacting bonds alone. A d band's centre is taken from 10 eV below the Fermi level to 5 eV above. The dipole is the whole cell's, and is positive where its positive end is on top.", "in_order": [{"state": "the surface before the step", "is": "a minimum", "energy_eV": 0.0, "lengths_Å": {"N65–H66": 1.02, "H66–W49": 3.06, "N65–W52": 2.17, "N65–W64": 2.17}, "stiff_vibrations_per_cm": [1555, 3441, 3516], "bonded_neighbours_Å": {"W49": "10 W at 2.62 to 3.20", "W52": "N65 2.17, 10 W at 2.72 to 3.20", "W64": "N65 2.17, 10 W at 2.72 to 3.20", "N65": "H67 1.02, H66 1.02, W52 2.17, W64 2.17", "H66": "N65 1.02"}, "bader_charges_e": {"W49": -0.07, "W52": 0.29, "W64": 0.29, "N65": -1.3, "H66": 0.38}, "work_function_eV": 4.6, "d_band_centres_from_the_fermi_level_eV": {"W49": -0.23, "W52": -0.3, "W64": -0.3}, "dipole_e_Å": 0.3}, {"state": "the path's start", "is": "a minimum", "energy_eV": 0.0, "lengths_Å": {"N65–H66": 1.02, "H66–W49": 3.06, "N65–W52": 2.17, "N65–W64": 2.17}}, {"state": "the saddle", "is": "a saddle", "energy_eV": 0.52, "lengths_Å": {"N65–H66": 1.21, "H66–W49": 2.09, "N65–W52": 2.07, "N65–W64": 2.27}, "imaginary_wavenumber_per_cm": 834, "stiff_vibrations_per_cm": [1401, 3497], "bonded_neighbours_Å": {"W49": "H66 2.09, N65 2.27, 10 W at 2.70 to 3.23", "W52": "N65 2.07, 10 W at 2.69 to 3.18", "W64": "H66 2.10, N65 2.27, 10 W at 2.70 to 3.23", "N65": "H67 1.02, H66 1.21, W52 2.07, W64 2.27, W49 2.27", "H66": "N65 1.21, W49 2.09, W64 2.10"}, "bader_charges_e": {"W49": 0.17, "W52": 0.32, "W64": 0.17, "N65": -1.37, "H66": 0.12}, "work_function_eV": 4.65, "dipole_e_Å": 0.27}, {"state": "the path's end", "is": "a minimum", "energy_eV": -1.08, "lengths_Å": {"N65–H66": 2.77, "H66–W49": 3.73, "N65–W52": 2.07, "N65–W64": 2.13}, "stiff_vibrations_per_cm": [3498], "bonded_neighbours_Å": {"W49": "N65 2.09, 10 W at 2.71 to 3.18", "W52": "N65 2.07, 10 W at 2.68 to 3.17", "W64": "H66 1.91, N65 2.13, 10 W at 2.72 to 3.18", "N65": "H67 1.02, W52 2.07, W49 2.09, W64 2.13", "H66": "W64 1.91, W60 2.00, W61 2.11"}, "bader_charges_e": {"W49": 0.29, "W52": 0.34, "W64": 0.45, "N65": -1.42, "H66": -0.49}, "work_function_eV": 4.69, "dipole_e_Å": 0.24, "other_bonds_since_the_reactants": "W49–N65, W60–H66, W61–H66 and W64–H66 formed"}]}, "structures": {"about": "Positions in Å of the reacting groups and the atoms that hold them, with the vacuum along +z. The slab is periodic in its plane, so two bonded atoms may be printed a cell apart. The minima and saddles are r²SCAN+rVV10's.", "the path's start": "W49 3.66 5.22 12.61; W52 4.56 2.57 12.73; W60 -0.90 2.58 12.64; W61 0.93 5.17 12.63; W64 1.83 2.60 12.73; N65 3.19 2.58 14.41; H66 3.12 3.40 15.01; H67 3.27 1.76 15.01", "the saddle": "W49 3.66 5.20 12.69; W52 4.60 2.56 12.67; W60 -0.90 2.59 12.64; W61 0.86 5.20 12.64; W64 1.80 2.56 12.69; N65 3.36 3.43 14.09; H66 2.38 4.13 13.95; H67 3.47 3.35 15.09", "the path's end": "W49 3.65 5.17 12.70; W52 4.60 2.55 12.69; W60 -0.91 2.60 12.67; W61 0.83 5.23 12.66; W64 1.82 2.57 12.71; N65 3.28 3.53 13.93; H66 0.51 3.46 13.77; H67 3.21 3.57 14.94"}, "run_times": ["search for the lowest product with the learned potential PET-MAD and D3(BJ), 2 runs (67 to 68 atoms): 90 to 207 s each on 16 vCPUs (AMD EPYC, Intel Xeon).", "first guesses at the step's saddles with the learned potential PET-MAD and D3(BJ), 2 runs (67 to 68 atoms): 177 to 324 s each on 16 vCPUs (AMD EPYC).", "relaxations with a learned potential, and not DFT, 2 runs (67 atoms): 17 to 19 s each on one shared H100.", "checks of the proposed structures with the learned potential PET-MAD and D3(BJ), 3 runs (67 to 68 atoms): 13 to 30 s each on 8 vCPUs (AMD EPYC).", "r²SCAN+rVV10 relaxation in our DFT code, with the learned potential PET-MAD choosing the steps, 9 runs (64 to 67 atoms): 97 to 384 s each on 16 vCPUs (AMD EPYC, Intel Xeon).", "r²SCAN+rVV10 single point in our DFT code, with a search for lower electronic states, 12 runs (64 to 67 atoms): 410 to 1,286 s each on 16 vCPUs (AMD EPYC, Intel Xeon).", "r²SCAN+rVV10 relaxation of a molecule in our DFT code, with the learned potential PET-MAD choosing the steps (4 atoms): 14 s on 8 vCPUs (AMD EPYC).", "r²SCAN+rVV10 single point of a molecule in our DFT code, with a search for lower electronic states (4 atoms): 14 s on 8 vCPUs (AMD EPYC).", "search for the step's paths with the learned potential PET-MAD and D3(BJ) (67 atoms): 1,398 s on 16 vCPUs (AMD EPYC).", "searches for saddles and their ends with a learned potential, and not DFT, 3 runs (67 atoms): 5 to 79 s each on one shared H100.", "turning groups about their bonds, with no energies: 1 s on 4 vCPUs (AMD EPYC).", "r²SCAN+rVV10 search for saddles and their ends in our DFT code, with the learned potential PET-MAD choosing the steps (67 atoms): 3,828 s on 16 vCPUs (AMD EPYC).", "rev-vdW-DF2 single point in our DFT code, with a search for lower electronic states, 2 runs (67 atoms): 296 to 357 s each on 16 vCPUs (AMD EPYC).", "RPBE single point in our DFT code, with a search for lower electronic states, 2 runs (67 atoms): 263 to 363 s each on 16 vCPUs (AMD EPYC, Intel Xeon).", "rev-vdW-DF2 single points on 2 structures in our DFT code, with a search for lower electronic states (67 atoms): 1,534 s on 16 vCPUs (Intel Xeon).", "RPBE single points on 2 structures in our DFT code, with a search for lower electronic states (67 atoms): 391 s on 16 vCPUs (AMD EPYC).", "r²SCAN+rVV10 force constants by finite differences in our DFT code, 3 runs (67 atoms): 1,095 to 3,069 s each on 16 vCPUs (AMD EPYC, Intel Xeon)."]}